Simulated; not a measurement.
{"formula": "Al2TeSe2", "space_group": "I4_1md", "property": "point defect", "of": {"defect": "Te on Se's site"}, "method": {"name": "HSE06 supercell at one k-point, with the atoms held where r²SCAN+rVV10 left them after a search in PBEsol, and corrected for its size", "program": "VASP 6.6.1, with our DFT code for the band gap and the permittivities, and pydefect 0.10.1 for the correction"}, "notes": ["Charges from +2 to −4 were calculated, in a supercell of 50 atoms whose images lie 10.7 Å apart. There, at one mean-value k-point, away from Γ, VASP relaxed 24 defect structures with PBEsol, and then, with r²SCAN+rVV10, the best at each charge that the defect held. A relaxation stops, often at its first step in the second functional, once it is predicted to gain under 4 meV more in the first or 8 meV in the second, and that gain is counted. One that runs out of steps may have up to 50 meV left. The size correction (after Kumagai and Oba) uses a static permittivity of 6.8 to 8.1 by axis.", "An electron that might trap itself beside it wasn't sought. Only the nearest neighbours are listed, so longer bonds may be left out.", "The remaining notes are on the crystal's structure and ground state.", "The gap in r²SCAN+rVV10 is typically 20 to 30% too narrow, by our tests.", "With spin–orbit coupling a gap in r²SCAN+rVV10 is usually too narrow, so it needn't be nearer the real one than the gap without."], "caution": "Some of these results are doubtful; see the notes after them.", "values": {"host_band_gap_eV": 3.29, "stable_charges": [0, -2], "transition_levels": [{"charges": "0/-2", "above_valence_band_eV": 3.14, "below_conduction_band_eV": 0.15}]}, "structure": {"cell": {"a": 7.27, "c": 10.669}, "sites": [["Al", "8b", 0, 0.2213, 0], ["Te", "4a", 0, 0, 0.6017], ["Se", "8b", 0, 0.25, 0.2249]], "relaxed_in": "r²SCAN+rVV10", "starting_structure": "a calculated one, made by putting other elements into a structure from the Materials Project or the Crystallography Open Database and relaxing it with the learned potential PET-OMat"}, "ground_state": {"method": "r²SCAN+rVV10", "program": "our DFT code", "energy_above_hull_meV_per_atom": 0, "magnetic_order": "none"}, "notes_on_the_results": {"notes": ["VASP then ran HSE06 on six of the defect's structures and on the perfect cell, with the atoms held. Those are the states that were stable in r²SCAN or might become so, and the hybrid hasn't tested any other charge. The valence-band top is the perfect cell's highest level, moved by r²SCAN's step from its k-point to the true top, and the gap of 3.3 eV is HSE06's by our DFT code. These values leave out spin–orbit coupling, which narrows the ground state's gap by 0.12 eV.", "As the Fermi level rises through the gap, the defect's charge goes from 0 to −2. (0/−2) lies 3.14 eV above the valence-band top and 0.15 eV below the conduction-band bottom. It takes more than one electron at once (negative U), and there the charge −1 lies 0.12 eV higher. No positive state was found to be stable in the gap (though the crossing (+1/0) lies only 0.09 eV inside the valence band).", "Counting from the valence-band top, the study from r²SCAN+rVV10's energies, in the same gap, has (0/−2) at 3.10 eV.", "At a charge of 0, it has 3 Al at 2.60 to 2.63 Å, where Se had 3 Al at 2.41 to 2.44 Å. At a charge of −2, it has 3 Al at 2.60 to 2.82 Å, where Se had 3 Al at 2.41 to 2.44 Å, and lies 0.3 Å off the site, and one Al atom has moved 0.7 Å away from the defect's site.", "At a charge of −4 at least one starting structure didn't settle, or rearranged the whole cell, and is left out. That near the conduction-band bottom, and at so high a charge, (0/−2) may not lie in the gap at all, given the error of the correction for the cell's size.", "HSE06 often makes so wide a gap too narrow, by a few tenths of an eV or, in the widest, by over 2 eV, so levels may lie further from one edge or both than is given, and one just inside the true gap may be missed."], "on_the_method": {"known_error": "This sort of defect wasn't checked systematically, but donors' levels deeper than 0.1 eV were 0.3 eV from measured ones on average, and anion vacancies' 0.5 eV."}}, "run_times": {"this_property": ["Our DFT code, r²SCAN single point, 2 runs (10 atoms): 10 s (75 k-points) and 13 s (5×5×5 k-mesh) on 4 vCPUs (AMD EPYC).", "Our DFT code, r²SCAN single point with band energies, 2 runs (10 atoms, 75 k-points): 21 s (bands at 43 k-points) and 21 s (bands at 28 k-points) on 4 vCPUs (AMD EPYC).", "Our DFT code, HSE06 single point with band energies (10 atoms, 75 k-points, bands at 2 k-points): 1.7 min on 16 vCPUs (Intel Xeon).", "Our DFT code, r²SCAN single point with band energies (10 atoms, 75 k-points, bands at 4 k-points): 13 s on 4 vCPUs (Intel Xeon).", "Our DFT code, r²SCAN DFPT Γ-point phonons, permittivity and Born charges with their ground state (10 atoms, 75 k-points, further k-points of its own for the field's response): 65 s on 16 vCPUs (Intel Xeon).", "pydefect, finite-size charge corrections, 32 runs: 1 to 4 s each on 4 vCPUs (AMD EPYC), summing to 70 s.", "Its runs, timed or not, include those on the perfect crystal, and the semilocal search for the defect's structures."]}}